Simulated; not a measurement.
{"formula": "BiSbI6", "space_group": "C2", "property": "refractive index and optical absorption", "method": {"name": "r²SCAN with spin–orbit coupling, by independent particles, with the shift that would give HSE06's gap without the coupling, and without excitons, local fields or phonons", "program": "dft", "known_error": "In our tests it missed 15 measured gaps of compounds of Tl, Pb or Bi by 0.4 eV on average, mostly too low, and eight refractive indices were 4% too high."}, "notes": ["Each transition is smeared by 0.1 eV, which limits how well an onset is placed.", "Local fields would lower the index and the absorption most for light polarised perpendicular to its layers. In our tests on four layered semiconductors, that index less the one within the layers was 0.2 to 0.6 too high, so a large birefringence may be half the real one, and a small one many times too small or of the wrong sign.", "The remaining notes are on the crystal's structure and ground state.", "Without spin–orbit coupling, the gap in r²SCAN+rVV10 of a compound of Pb, Bi or Po can be far wider than the real one, as it is in PbTe and Bi₂Te₃.", "With spin–orbit coupling a gap in r²SCAN+rVV10 is usually too narrow, so it needn't be nearer the real one than the gap without."], "caution": "Some of these results are doubtful; see the notes after them.", "structure": {"cell": {"a": 7.478, "b": 12.958, "c": 7.411, "beta": 109.47}, "sites": [["Bi", "2a", 0, 0, 0], ["Sb", "2a", 0, 0.6665, 0], ["I", "4c", 0.2464, 0.8306, 0.2604], ["I", "4c", 0.2444, 0.6667, 0.7459], ["I", "4c", 0.2476, 0.5033, 0.2554]], "relaxed_in": "r²SCAN+rVV10", "starting_structure": "a calculated one from the Open Quantum Materials Database"}, "values": {"refractive_index_at_long_wavelengths": 2.79, "electronic_permittivity": 7.79, "refractive_index_at_589_nm": 3.61, "refractive_index_at_589_nm_by_polarisation": {"nearly perpendicular to the ab plane": 3.32, "at 5° from a": 3.75, "along b": 3.75}, "birefringence_at_long_wavelengths": 0.108, "birefringence_at_589_nm": 0.432, "abbe_number": null, "onset_of_direct_absorption_at_1_per_μm_eV": 1.84, "onset_above_band_gap_eV": 0.0, "onset_of_direct_absorption_at_10_per_μm_eV": 2.15, "direct_absorption_at_589_nm_per_μm": 8.0, "efficiency_of_an_ideal_solar_cell_0.5_μm_thick_by_direct_absorption_percent": 25.7}, "ground_state": {"method": "r²SCAN+rVV10", "program": "dft", "energy_above_hull_meV_per_atom": 2, "magnetic_order": "none"}, "notes_on_the_results": {"notes": ["Every transition is moved up by 0.32 eV, which without the coupling would make the least direct gap 2.62 eV, as in HSE06. The coupling narrows r²SCAN's least direct gap by 0.78 eV, to 1.52 eV, which the shift makes 1.84 eV. It narrows r²SCAN's band gap by 0.78 eV, and the same change turns the 2.62 eV in HSE06 into 1.84 eV.", "The absorption at 589 nm is rough: near that height above the edge, a sum on this k-mesh without the coupling is up to 30% off the converged absorption. The absorption that is given below without the coupling is the converged one.", "Some polarisation reaches 1 per μm at 1.84 eV, and at 1.93 eV all of them do, a spread of 0.09 eV. The first polarisation lies at 6° from a and the last nearly perpendicular to the ab plane, 88° apart.", "Up to 9 eV, the mean ε₂, smoothed by 0.1 eV, has peaks of 11 at 3.5 eV and 10 at 4.4 eV.", "Light of 589 nm lies above the direct gap, so the index there is the real part of a complex one, which we haven't tested and which can change fast with the wavelength. The mean index doesn't rise from 656 nm to 486, where it is 3.43 and 3.37, so it has no Abbe number.", "Sunlight (AM1.5G) offers 18.6 mA/cm² above the band gap of 1.84 eV, of which a film 500 nm thick on a mirror, with no reflection at its front, absorbs 18.1. With only the radiative loss of a perfect absorber with that gap, a film's efficiency would be 25.7%.", "Without the coupling, by the same functional and shift, absorption would reach 1 per μm at 2.64 eV, which is 0.02 eV above its band gap of 2.62 eV; the spread between polarisations would be 0.13 eV; the index at 589 nm would be 3.06; a film's efficiency would be 9.8%."]}, "run_times": {"this_property": ["r²SCAN single point, 2 runs (8 atoms): 16 s (3×3×3 k-mesh) and 43 s (5×5×5 k-mesh) on 4 vCPUs (Intel Xeon).", "r²SCAN single point with band energies, 3 runs (8 atoms, 3×3×3 k-mesh): from 35 s (bands at 34 k-points) to 61 s (bands at 77 k-points) on 4 vCPUs (Intel Xeon), summing to 2.4 min.", "HSE06 single point with band energies (8 atoms, 3×3×3 k-mesh, bands at 11 k-points): 47 s on 16 vCPUs (Intel Xeon).", "r²SCAN+SOC single point with band energies (8 atoms, 3×3×3 k-mesh, with a search for the band edges over many further k-points): 18 s on 16 vCPUs (Intel Xeon).", "r²SCAN+SOC single point with independent-particle optics (8 atoms, 36 k-points, 972-point k-mesh for the optics, 246 bands): 11 min on 16 vCPUs (Intel Xeon).", "r²SCAN single point with independent-particle optics (8 atoms, 36 k-points, 972-point k-mesh for the optics, 123 bands): 1.7 min on 16 vCPUs (Intel Xeon).", "r²SCAN single point with independent-particle optics (8 atoms, 60 k-points, 30-point k-mesh for the optics, 123 bands, k·p interpolation between the k-points): 2.3 min on 4 vCPUs (Intel Xeon).", "Together these used 4.0 vCPU-hours."]}}